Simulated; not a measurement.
{"material": "Cmcm TaB(010) on P2₁/m HfTe₃(001)", "family": "joints between two conductors", "design": {"substrate": "HfTe3", "film": "TaB", "fit": 1}, "method": "One abrupt interface between two stoichiometric slabs in vacuum, at 0 K, with the film strained to the substrate. Indices are on the axes of each space group's standard setting. Each crystal was relaxed beforehand in r²SCAN+rVV10 in VASP. The learned potential PET-MAD ranked its faces and endings, and with D3 chose the arrangement, and but for magnetic metals and some other magnets set the film's thinning and inner displacements and each slab's far face, which DFT holds as they are. r²SCAN+rVV10 in our DFT code (PAW, 480 eV, dipole correction) relaxed up to 6 Å on each side of the interface, and the same atoms of each slab alone, for up to three pairs of endings. The values are those of the pair with the highest work of separation less the cost of its two cuts, which is the potential's less what the bare slabs gain in DFT.", "check_against_measurements": {"summary": "The works were compared with published values for 30 pairs. The 6 pairs of solid elements, whose values rest on estimated surface energies, were 0.27 J/m² off (root mean square), but the 24 of a metal on a carbide, nitride or boride, mostly measured as liquid drops and then raised by 28% (the median by which the solid metals' calculated surface energies exceed their liquids' measured surface tensions), were 1.3 J/m² too high on average, and their differences hardly beat predicting none (1.15 against 1.26 J/m²). The work functions of 41 faces, nearly all of elements, were 0.31 eV off, and 0.11 eV too low on average. Works between other compounds, and the distance, are unchecked. About a fifth of the library was added after this comparison: most of its magnets, ordered alloys and semimetals, every crystal of over 24 atoms, and those with Pr, Nd or a noble gas.", "properties": {"work of separation": {"bar": "missed, with an error in a change of 1.18 J/m², against a bar of 0.45 and 1.44 for predicting no change", "least_change_taken_as_resolved": "1.45 J/m²"}, "contact potential": {"bar": "missed, with an error in a change of 0.41 eV, against a bar of 0.30 and 0.82 for predicting no change", "least_change_taken_as_resolved": "0.45 eV"}}}, "warnings": ["Nothing tests how far the two crystals would react in time, or whether this interface could be grown. Other faces, endings or oxygen contents can give very different values."], "caution": "Some of these results are doubtful; see the notes after them.", "substrate": {"formula": "HfTe3", "space_group": "P2_1/m", "lattice_lengths_A": [5.902, 3.93, 10.174], "face": "(001)", "cells_in_the_ending": 1, "outer_planes_before_relaxing": "Te₂, Hf at 1.7 Å, Te at 2.8 Å", "on_the_relaxed_bare_face": "each element's outermost atom lies at a depth of 0.0 Å for Te and 1.7 Å for Hf", "bare_work_function_eV": 5.03}, "film": {"formula": "TaB", "space_group": "Cmcm", "lattice_lengths_A": [3.273, 8.664, 3.15], "face": "(010)", "cells_in_the_ending": 1, "outer_planes_before_relaxing": "Ta, B at 0.7 Å, B at 1.8 Å, Ta at 2.5 Å", "on_the_relaxed_bare_face": "each element's outermost atom lies at a depth of 0.0 Å for Ta and 0.8 Å for B", "note": "The lattice lengths are the unstrained crystal's, and the bare levels the strained film's.", "bare_work_function_eV": 4.58}, "fit": "7 cells of TaB(010) on 3 of HfTe₃(001), with [201] along [1-10], in 69.6 Å² and 132 atoms; the film is strained by +1.1% and −4.7% in the plane and +1.3% along its normal", "values": {"work_of_separation_J_per_m2": 2.78, "shortest_distance_across_A": 2.76, "contact_potential_eV": -0.45}, "standard_errors": {}, "definitions": {"work_of_separation_J_per_m2": "The energy to part the interface into two relaxed slabs, with the film still strained.", "shortest_distance_across_A": "The shortest distance between an atom of the substrate and one of the film.", "contact_potential_eV": "The film's work function less the substrate's, on the bare faces that join."}, "search": ["the learned potential PET-MAD, with D3's dispersion, relaxed 32 placings of 2 pairs of endings, and has a work of separation of 2.62 J/m² for this one", "HfTe₃ ends, before relaxing and in one cell of its face, in Te₂, Hf at 1.7 Å, Te at 2.8 Å", "TaB ends, before relaxing and in one cell of its face, in Ta, B at 0.7 Å, B at 1.8 Å, Ta at 2.5 Å"], "other_endings": [], "bonding": "shortest distance across 2.76 Å (Ta–Te, the film's atom first); contacts within 1.17 times their covalent radii and 0.7 Å of both atoms' shortest: Ta–Te 25.9 per nm² at 2.76–3.26 Å", "structure": {"cell_A": [[3.93, 5.902, 0.0], [-7.861, 5.902, 0.0], [0.0, 0.0, 44.8]], "symbols": "Te Te Hf Te Te Hf Te Te Te Te Hf Te Te Hf Te Te Te Te Hf Te Te Hf Te Te Te Te Hf Te Te Hf Te Te Te Te Hf Te Te Hf Te Te Te Te Hf Te Te Hf Te Te Ta B B Ta Ta B B Ta Ta B B Ta Ta B B Ta Ta B B Ta Ta B B Ta Ta B B Ta Ta B B Ta Ta B B Ta Ta B B Ta Ta B B Ta Ta B B Ta Ta B B Ta Ta B B Ta Ta B B Ta Ta B B Ta Ta B B Ta Ta B B Ta Ta B B Ta Ta B B Ta Ta B B Ta", "substrate_atoms": 48, "positions_from_the_learned_potential_A": [[-2.94, 6.8, 7.09], [-2.95, 9.63, 7.12], [-0.98, 8.21, 8.77], [-4.91, 5.26, 9.93], [-2.95, 8.2, 10.96], [-6.88, 5.26, 12.11], [-4.91, 3.84, 13.75], [-0.98, 6.65, 13.81], [-2.95, 8.23, 17.15], [-2.95, 11.04, 17.2], [-4.91, 3.72, 18.85], [-0.91, 6.69, 20.0], [-2.99, 9.61, 21.02], [-2.8, 6.75, 22.07], [-6.52, 4.97, 24.12], [-0.88, 8.1, 23.87], [-6.87, 6.8, 7.09], [0.98, 3.73, 7.12], [-4.91, 8.21, 8.77], [2.95, 5.26, 9.93], [0.98, 2.3, 10.96], [0.98, 5.26, 12.11], [-4.91, 9.74, 13.75], [-4.91, 6.65, 13.81], [0.98, 2.32, 17.15], [0.98, 5.14, 17.2], [-4.91, 9.62, 18.85], [-4.85, 6.69, 20.05], [0.98, 3.73, 21.1], [-6.97, 6.71, 21.95], [1.28, 4.89, 24.48], [-4.64, 7.91, 24.4], [0.99, 6.8, 7.09], [-2.95, 3.73, 7.12], [-0.98, 2.3, 8.77], [-0.98, 5.26, 9.93], [-2.95, 2.3, 10.96], [-2.95, 5.26, 12.11], [-0.98, 3.84, 13.75], [-0.98, 0.75, 13.81], [-2.95, 2.32, 17.15], [-2.95, 5.14, 17.2], [-0.98, 3.72, 18.85], [2.88, 6.67, 19.96], [-2.94, 3.76, 21.09], [1.02, 6.67, 22.16], [-2.64, 5.11, 24.5], [-0.86, 1.96, 23.92], [-4.38, 4.55, 37.71], [-3.82, 6.66, 36.9], [-2.98, 5.4, 35.95], [-2.41, 7.5, 35.17], [-2.98, 5.4, 33.34], [-2.41, 7.5, 32.58], [-4.38, 4.55, 31.57], [-3.82, 6.66, 30.81], [-4.4, 4.55, 28.96], [-3.82, 6.66, 28.23], [-2.99, 5.39, 27.32], [-2.43, 7.43, 26.31], [-6.06, 7.08, 37.71], [-5.5, 9.19, 36.9], [-4.66, 7.93, 35.95], [-4.1, 10.03, 35.17], [-4.66, 7.93, 33.34], [-4.1, 10.03, 32.58], [-6.06, 7.08, 31.57], [-5.5, 9.19, 30.81], [-6.07, 7.08, 28.95], [-5.5, 9.19, 28.22], [-4.66, 7.93, 27.29], [-4.13, 10.03, 26.3], [-3.26, 8.77, 37.71], [-2.7, 10.88, 36.9], [-1.85, 9.61, 35.95], [-5.22, 5.82, 35.17], [-1.85, 9.61, 33.34], [-5.22, 5.82, 32.58], [-3.26, 8.77, 31.57], [-2.7, 10.88, 30.81], [-3.25, 8.78, 28.95], [-2.7, 10.88, 28.1], [-1.86, 9.59, 27.18], [-5.17, 5.84, 26.35], [0.11, 3.71, 37.71], [0.67, 5.82, 36.9], [1.52, 4.55, 35.95], [2.08, 6.66, 35.17], [1.52, 4.55, 33.34], [2.08, 6.66, 32.58], [0.11, 3.71, 31.57], [0.68, 5.82, 30.81], [0.12, 3.7, 28.99], [0.69, 5.82, 28.23], [1.53, 4.54, 27.31], [2.08, 6.68, 26.42], [2.92, 5.4, 37.71], [-0.45, 1.6, 36.9], [-7.47, 6.24, 35.95], [0.96, 2.45, 35.17], [-7.47, 6.24, 33.34], [0.95, 2.45, 32.58], [2.92, 5.4, 31.57], [-0.45, 1.6, 30.81], [2.94, 5.4, 28.96], [-0.44, 1.62, 28.17], [-7.47, 6.26, 27.19], [0.95, 2.48, 26.34], [-1.57, 6.24, 37.71], [-1.01, 8.35, 36.9], [-0.17, 7.08, 35.95], [-3.54, 3.29, 35.17], [-0.17, 7.08, 33.34], [-3.54, 3.29, 32.58], [-1.57, 6.24, 31.57], [-1.01, 8.35, 30.81], [-1.58, 6.24, 28.98], [-1.03, 8.33, 28.16], [-0.16, 7.07, 27.26], [-3.56, 3.26, 26.41], [-2.69, 2.02, 37.71], [-2.13, 4.13, 36.9], [-1.29, 2.87, 35.95], [-0.73, 4.97, 35.17], [-1.29, 2.87, 33.34], [-0.73, 4.97, 32.58], [-2.69, 2.02, 31.57], [-2.13, 4.13, 30.81], [-2.7, 2.03, 28.98], [-2.14, 4.13, 28.22], [-1.3, 2.89, 27.25], [-0.7, 4.98, 26.48]], "relaxed_positions_A": [[-2.94, 6.8, 7.09], [-2.95, 9.63, 7.12], [-0.98, 8.21, 8.77], [-4.91, 5.26, 9.93], [-2.95, 8.2, 10.96], [-6.88, 5.26, 12.11], [-4.91, 3.84, 13.75], [-0.98, 6.65, 13.81], [-2.95, 8.23, 17.15], [-2.95, 11.04, 17.2], [-4.91, 3.72, 18.85], [-0.92, 6.69, 19.99], [-2.99, 9.6, 21.01], [-2.81, 6.73, 22.08], [-6.51, 4.95, 24.11], [-0.86, 8.07, 23.86], [-6.87, 6.8, 7.09], [0.98, 3.73, 7.12], [-4.91, 8.21, 8.77], [2.95, 5.26, 9.93], [0.98, 2.3, 10.96], [0.98, 5.26, 12.11], [-4.91, 9.74, 13.75], [-4.91, 6.65, 13.81], [0.98, 2.32, 17.15], [0.98, 5.14, 17.2], [-4.91, 9.62, 18.85], [-4.83, 6.68, 20.03], [0.99, 3.72, 21.08], [-6.93, 6.67, 21.95], [1.22, 4.91, 24.48], [-4.67, 7.9, 24.4], [0.99, 6.8, 7.09], [-2.95, 3.73, 7.12], [-0.98, 2.3, 8.77], [-0.98, 5.26, 9.93], [-2.95, 2.3, 10.96], [-2.95, 5.26, 12.11], [-0.98, 3.84, 13.75], [-0.98, 0.75, 13.81], [-2.95, 2.32, 17.15], [-2.95, 5.14, 17.2], [-0.98, 3.72, 18.85], [2.91, 6.66, 19.95], [-2.93, 3.75, 21.07], [1.01, 6.69, 22.12], [-2.65, 5.1, 24.49], [-0.85, 1.93, 23.88], [-4.39, 4.56, 37.74], [-3.83, 6.66, 36.93], [-2.99, 5.4, 35.99], [-2.42, 7.51, 35.2], [-2.99, 5.4, 33.37], [-2.42, 7.51, 32.62], [-4.39, 4.55, 31.6], [-3.83, 6.66, 30.84], [-4.42, 4.54, 28.98], [-3.83, 6.67, 28.25], [-3.0, 5.4, 27.35], [-2.47, 7.44, 26.31], [-6.07, 7.09, 37.74], [-5.51, 9.19, 36.93], [-4.67, 7.93, 35.99], [-4.11, 10.04, 35.2], [-4.67, 7.93, 33.37], [-4.11, 10.04, 32.62], [-6.07, 7.08, 31.6], [-5.51, 9.19, 30.84], [-6.09, 7.08, 28.99], [-5.51, 9.19, 28.24], [-4.67, 7.93, 27.32], [-4.13, 10.01, 26.33], [-3.27, 8.77, 37.74], [-2.71, 10.88, 36.93], [-1.86, 9.61, 35.99], [-5.23, 5.82, 35.2], [-1.86, 9.61, 33.37], [-5.23, 5.82, 32.62], [-3.27, 8.77, 31.6], [-2.71, 10.88, 30.84], [-3.25, 8.78, 28.97], [-2.71, 10.88, 28.11], [-1.87, 9.59, 27.18], [-5.2, 5.86, 26.37], [0.1, 3.71, 37.74], [0.66, 5.82, 36.93], [1.51, 4.56, 35.99], [2.07, 6.66, 35.2], [1.51, 4.56, 33.37], [2.07, 6.66, 32.62], [0.1, 3.71, 31.6], [0.67, 5.82, 30.84], [0.1, 3.7, 29.01], [0.68, 5.82, 28.23], [1.52, 4.54, 27.32], [2.06, 6.7, 26.41], [2.91, 5.4, 37.74], [-0.46, 1.6, 36.93], [-7.48, 6.24, 35.99], [0.95, 2.45, 35.2], [-7.48, 6.24, 33.37], [0.94, 2.45, 32.62], [2.91, 5.4, 31.6], [-0.46, 1.6, 30.84], [2.93, 5.41, 28.98], [-0.45, 1.62, 28.16], [-7.48, 6.26, 27.21], [0.96, 2.48, 26.33], [-1.58, 6.24, 37.74], [-1.02, 8.35, 36.93], [-0.18, 7.09, 35.99], [-3.55, 3.29, 35.2], [-0.18, 7.08, 33.37], [-3.55, 3.29, 32.62], [-1.58, 6.24, 31.6], [-1.02, 8.35, 30.84], [-1.58, 6.25, 29.01], [-1.04, 8.33, 28.15], [-0.17, 7.07, 27.26], [-3.54, 3.28, 26.43], [-2.7, 2.03, 37.74], [-2.14, 4.13, 36.93], [-1.3, 2.87, 35.99], [-0.74, 4.98, 35.2], [-1.3, 2.87, 33.37], [-0.74, 4.98, 32.62], [-2.7, 2.03, 31.6], [-2.15, 4.14, 30.84], [-2.7, 2.03, 28.99], [-2.15, 4.13, 28.24], [-1.3, 2.89, 27.25], [-0.72, 4.97, 26.48]], "largest_force_eV_per_A": 0.036}, "notes_on_the_results": {"warnings": ["The joined cell has rearranged, moving an atom of Te in HfTe₃ by 1.9 Å, and another search could end elsewhere."]}, "run_times": ["structure search with the learned potential PET-MAD and D3 (132 atoms): 309 s on 16 vCPUs (AMD EPYC).", "r²SCAN+rVV10 relaxation of a slab in our DFT code, 3 runs (48 to 132 atoms): 46 to 176 s each on 16 vCPUs (AMD EPYC, Intel Xeon).", "r²SCAN+rVV10 single point of a slab in our DFT code, 3 runs (48 to 132 atoms): 55 to 374 s each on 16 vCPUs (AMD EPYC)."]}